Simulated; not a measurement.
{"material": "amorphous HfZnO₃ on GaN", "family": "amorphous insulators on GaN and silicon carbide", "design": {"channel": "GaN", "host": "Zn", "guest": "Hf", "share": 0.5, "nitrogen": 0}, "what": "band alignment of amorphous HfZnO₃ on GaN(0001)", "method": "The line-up is the mean of 10 stacks in r²SCAN, and the insulator's edges are the median of 6 vibrating cells in dielectric-dependent PBE0. All were quenched with the learned potential PET-MAD. The channel's edges are HSE06's, with spin–orbit coupling. The code is our DFT code, but for the channel's lattice and spin–orbit shift and the permittivity, which are VASP's. The interfaces are abrupt, with no interlayer. A stack has a gap if r²SCAN gives it over 0.3 eV at its one k-point. The others are averaged in, and the barriers are unsound if they are the majority. The optical permittivity is from r²SCAN in VASP.", "check_against_measurements": {"summary": "Barriers for holes were compared with 18 photoemission values from three groups, mostly of simple oxides on GaN. A change of insulator within one group's values was 0.63 eV off, against 1.03 eV for predicting no change, but among the metal oxides alone it was hardly better than predicting no change. Barriers for electrons failed the same check (1.6 eV off, no better than no change), and oxynitrides, the interface's own dipole and the other properties are unchecked.", "properties": {"barrier for holes": {"bar": "missed, with an error in a change of 0.63 eV, where 0.5 was allowed and predicting no change gives 1.03", "least_change_taken_as_resolved": "0.65 eV"}}, "failed": {"barrier for electrons": "an error in a change of 1.63 eV, against a bar of 0.50 and 1.60 for predicting no change"}}, "known_limit": "Against 12 measured cases on GaN and SiC, ten of this method's conduction edges were within about 0.8 eV, as often high as low. MgO's was about 3 eV too low, and that of an oxide of Al and Ti 1.5 eV too high. So a change in the barrier for electrons between insulators was no better than predicting none.", "caveats": ["By our own rule, a cell is partly crystallised if its cations' strongest Bragg peak is over half a perfect crystal's. Glassy ones have 0.15 to 0.4 of it, and some lie between.", "The hybrid's gaps of these glasses can miss those of real films by about 2 eV either way. Silica's is 9.9 eV against a measured 8.9 (Afanas'ev and Stesmans, 2000), and MgO's barriers on GaN are 2.3 eV for holes and 0.1 for electrons, against a measured 1.2 and 2.8 (Supardan and colleagues, 2019)."], "against_photoemission": "This very pair wasn't compared. In the check's HfO₂ on GaN, the barrier for holes is 0.31 eV above the median of 2 series of measurements (whose values span 1.3 eV). In the check's ZnO on GaN, the barrier for holes is 0.71 eV below one group's measured value. This design may miss by another amount.", "percent_of_stacks_with_a_gap": 100.0, "channel_gap_ev": 3.154, "values": {"electron_barrier_ev": 1.017, "hole_barrier_ev": 0.839, "insulator_gap_ev": 5.01, "density_g_cm3": 7.639, "optical_permittivity": 3.989}, "standard_errors_of_sampling": {"electron_barrier_ev": 0.081, "hole_barrier_ev": 0.08, "insulator_gap_ev": 0.08, "density_g_cm3": 0.07, "optical_permittivity": 0.029}, "partly_crystallised_but_counted_with_the_rest": {"stacks": "0 of 10", "cells_of_the_glass": "0 of 6"}, "definitions": "The barrier for holes is the channel's valence edge less the insulator's, and that for electrons is the insulator's conduction edge less the channel's. By our own rule, the glass's valence edge passes over one filled level for every 20 anions, which in oxides usually puts it 0.2 to 0.7 eV under the highest, and with nitrogen can put it further. Its conduction edge passes over up to as many empty levels that are spread over fewer than ten atoms.", "run_times": ["r²SCAN and HSE06 on the channel's crystal in our DFT code (4 atoms): 11 s on 16 vCPUs (Intel Xeon).", "melt, quench and vibrations of the glass with PET-MAD, 6 runs (115 atoms): 2,592 to 3,859 s each on 4 vCPUs (AMD EPYC).", "r²SCAN relaxation of the glass in our DFT code, 6 runs (115 atoms): 152 to 586 s each on 16 vCPUs (AMD EPYC, Intel Xeon).", "levels of the glass in our DFT code, once with HSE06 and twice with dielectric-dependent PBE0, 6 runs (115 atoms): 566 to 1,072 s each on 16 vCPUs (AMD EPYC, Intel Xeon).", "melt and quench of the insulator on the channel with PET-MAD, 10 runs (297 atoms): 714 to 2,907 s each on 16 vCPUs (AMD EPYC, Intel Xeon).", "r²SCAN relaxation of the stack in our DFT code, 10 runs (387 atoms): 479 to 3,977 s each on 16 vCPUs (AMD EPYC, Intel Xeon)."]}